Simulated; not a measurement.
{"formula": "SrTiO3", "space_group": "Imma", "property": "orbital make-up of the electronic states", "method": {"name": "r²SCAN, with Löwdin's projections of the states", "program": "our DFT code", "known_error": "In our tests on 61 crystals, our DFT code and VASP agreed within 0.05 eV on a centre and 1 point on a share nine times in ten, but another choice of orbitals often changes a share by 10 to 60% of itself, and typically moves a centre by 0.1 eV, or by 0.3 for an early metal's d and 0.7 for a metal's p."}, "notes": ["Our DFT code projects the states on free atoms' orbitals, made orthogonal by Löwdin's method, and our own script averages over energy, so counts and shares are approximate.", "A shell's centre is the mean energy of the middle 80% of its filled states, over all its element's atoms, and its marks are the means around their 10% and 90% points. Its count includes its share of the bonds, so a formally empty shell has one too.", "What a shell has below the lowest energy that is counted, as in the 2s bands of N, O and F, is left out, so its count can be short.", "Energies are from the valence-band top, and states are counted down to −12 eV. A shell may have gaps between its marks, so its centre is a mean and needn't be a level. Weight in a distant band can pull a mark far out, and the centre too.", "The shares of the highest filled and the lowest empty state are means over any states that are degenerate with them. Those within 0.3 eV can differ, since a flatter band nearby can outweigh that state.", "The rest of the states lies in shells that aren't named, such as most elements' outer s, or in no orbital, as between the atoms. Most metals' empty p shells aren't projected on, so their neighbours' counts and shares take in part of that weight.", "The empty d shell of Sr is projected on for the shares, and not for the counts.", "The d shell of Sr is wide enough to take in part of the neighbours' states, so its weight in the filled states can be too high.", "The remaining notes are on the crystal's structure and ground state.", "The gap in r²SCAN is typically 20 to 30% too narrow, by our tests."], "structure": {"cell": {"a": 5.522, "b": 7.805, "c": 5.53}, "sites": [["Sr", "4e", 0, 0.25, 0.5003], ["Ti", "4a", 0, 0, 0], ["O", "4e", 0, 0.25, 0.0228], ["O", "8g", 0.25, 0.5115, 0.25]], "relaxed_in": "r²SCAN", "starting_structure": "a calculated one from the Open Quantum Materials Database"}, "values": {"filled_shells": {"Ti 3d": {"electrons_per_atom": 2.0, "centre_eV": -3.35, "lower_mark_eV": -4.3, "upper_mark_eV": -1.7}, "O 2p": {"electrons_per_atom": 5.1, "centre_eV": -2.26, "lower_mark_eV": -4.1, "upper_mark_eV": -0.6}}, "shares_within_0.3_eV_of_the_valence_band_top_percent": {"O 2p": 97, "Sr 4d": 2, "the rest": 1}, "shares_within_0.3_eV_of_the_conduction_band_bottom_percent": {"Ti 3d": 94, "O 2p": 3, "Sr 4d": 2}, "shares_of_the_highest_filled_state_percent": {"O 2p": 99, "the rest": 1}, "shares_of_the_lowest_empty_state_percent": {"Ti 3d": 95, "Sr 4d": 4}}, "ground_state": {"method": "r²SCAN", "program": "our DFT code", "energy_above_hull_meV_per_atom": 0, "magnetic_order": "none"}, "notes_on_the_results": {"notes": ["The remaining notes are on the crystal's structure and ground state.", "The crystal's relaxation began in space group Pnma with 20 atoms in the primitive cell, and ended within 0.03 Å of the higher symmetry of space group Imma."]}, "run_times": {"this_property": ["Our DFT code, r²SCAN single point with density of states, 2 runs (10 atoms, 7×7×7 k-mesh, 14×14×14 k-mesh for the density of states): 13 to 14 s each on 16 vCPUs (AMD EPYC).", "Of these, the runs added for the analysis of the shells (methods run: r²SCAN) used 3.7 vCPU-minutes.", "Of these, the runs added for the analysis of the band edges (methods run: r²SCAN) used 3.5 vCPU-minutes.", "A calculation may also rest on runs that weren't added for it."]}}